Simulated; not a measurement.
{"formula": "Sr2Bi2O2S3", "space_group": "C2/m", "property": "refractive index and optical absorption", "method": {"name": "r²SCAN with spin–orbit coupling, by independent particles, with the shift that would give HSE06's gap without the coupling, and without excitons, local fields or phonons", "program": "dft", "known_error": "In our tests it missed 15 measured gaps of compounds of Tl, Pb or Bi by 0.4 eV on average, mostly too low, and eight refractive indices were 4% too high."}, "notes": ["Each transition is smeared by 0.1 eV, which limits how well an onset is placed.", "The remaining notes are on the crystal's structure and ground state.", "Without spin–orbit coupling, the gap in r²SCAN of a compound of Pb, Bi or Po can be far wider than the real one, as it is in PbTe and Bi₂Te₃.", "With spin–orbit coupling a gap in r²SCAN is usually too narrow, so it needn't be nearer the real one than the gap without."], "caution": "Some of these results are doubtful; see the notes after them.", "values": {"refractive_index_at_long_wavelengths": 2.79, "electronic_permittivity": 7.95, "refractive_index_at_589_nm": 3.29, "refractive_index_at_589_nm_by_polarisation": {"at 3° from c": 2.37, "nearly perpendicular to the bc plane": 3.65, "along b": 3.86}, "birefringence_at_long_wavelengths": 0.844, "birefringence_at_589_nm": 1.487, "abbe_number": null, "onset_of_direct_absorption_at_1_per_μm_eV": 1.73, "onset_above_band_gap_eV": 0.12, "onset_of_direct_absorption_at_10_per_μm_eV": 2.66, "direct_absorption_at_589_nm_per_μm": 6.4, "efficiency_of_an_ideal_solar_cell_0.5_μm_thick_by_direct_absorption_percent": 25.5}, "structure": {"cell": {"a": 13.143, "b": 3.981, "c": 9.514, "beta": 124.19}, "sites": [["Sr", "4i", 0.0981, 0, 0.3913], ["Bi", "4i", 0.3079, 0, 0.8642], ["O", "4i", 0.313, 0, 0.6509], ["S", "2a", 0, 0, 0], ["S", "4i", 0.3705, 0, 0.2865]], "relaxed_in": "r²SCAN", "starting_structure": "a calculated one, made by putting other elements into a structure from the Materials Project or the Crystallography Open Database and relaxing it with the learned potential PET-OMat"}, "ground_state": {"method": "r²SCAN", "program": "dft", "energy_above_hull_meV_per_atom": 0, "magnetic_order": "none"}, "notes_on_the_results": {"notes": ["Every transition is moved up by 0.29 eV, which without the coupling would make the least direct gap 2.17 eV, as in HSE06. The coupling narrows r²SCAN's least direct gap by 0.46 eV, to 1.43 eV, which the shift makes 1.71 eV. It narrows r²SCAN's band gap by 0.47 eV, and the same change turns the 2.08 eV in HSE06 into 1.61 eV.", "Some polarisation reaches 1 per μm at 1.71 eV, and at 2.65 eV all of them do, a spread of 0.94 eV. The first polarisation lies nearly perpendicular to the bc plane and the last at 3° from c, 86° apart.", "Up to 9 eV, the mean ε₂, smoothed, has peaks of 14 at 3.2 eV and 5.6 at 7.4 eV.", "Light of 589 nm lies above the direct gap, so the index there is the real part of a complex one, which we haven't tested and which can change fast with the wavelength. The mean index rises by 0.1925 from 656 to 486 nm, for an Abbe number of 11.9, which doesn't count, since the crystal absorbs at or near those wavelengths.", "The mean indices, the absorption, its onsets and the efficiency are from n and k averaged over the three principal polarisations, whose permittivities are the eigenvalues of the complex tensor. The electronic permittivity is the mean of those eigenvalues in the static limit, and so needn't be the mean index squared. At 589 nm the three polarisations have indices of 2.37, 3.65 and 3.86, and coefficients 4πk/λ of 0.26, 9.8 and 9.1 per μm. The onsets that are given for single polarisations are for linear ones, which needn't be these. Where the polarisations differ much, a real film or powder can be far from their mean, depending on its grains' size and orientation.", "Sunlight (AM1.5G) offers 25.1 mA/cm² above the band gap of 1.61 eV, of which a film 500 nm thick on a mirror, with no reflection at its front, absorbs 21.2 by direct transitions. With only the radiative loss of a perfect absorber with that gap, a film's efficiency would be 25.5%.", "Without the coupling, by the same functional and shift, absorption would reach 1 per μm at 2.25 eV, which is 0.17 eV above its band gap of 2.08 eV; the spread between polarisations would be 0.96 eV; the index at 589 nm would be 3.05; a film's efficiency would be 15.7%."]}, "run_times": {"this_property": ["r²SCAN single point (9 atoms, 48 k-points): 7 s on 4 vCPUs (AMD EPYC).", "HSE06 single point with band energies (9 atoms, 54 k-points, bands at 6 k-points): 25 s on 16 vCPUs (AMD EPYC).", "r²SCAN+SOC single point with band energies (9 atoms, 48 k-points, with a search for the band edges over many further k-points): 9 s on 16 vCPUs (AMD EPYC).", "r²SCAN+SOC single point with independent-particle optics (9 atoms, 108 k-points, 2,916-point k-mesh for the optics, 98 empty bands): 14 min on 32 vCPUs (AMD EPYC).", "r²SCAN single point with independent-particle optics (9 atoms, 108 k-points, 2,916-point k-mesh for the optics, 49 empty bands): 1.8 min on 16 vCPUs (AMD EPYC).", "r²SCAN single point with independent-particle optics (9 atoms, 108 k-points, 49 empty bands): 4.6 min on 4 vCPUs (AMD EPYC).", "Together these used 8.5 vCPU-hours."]}}